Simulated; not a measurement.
{"material": "amorphous Zr₀.₆Si₀.₄O₁.₂₂N₀.₅₂ on GaN", "family": "amorphous insulators on GaN and silicon carbide", "design": {"channel": "GaN", "host": "Zr", "guest": "Si", "share": 0.4, "nitrogen": 0.3}, "what": "one cell of amorphous Zr₀.₆Si₀.₄O₁.₂₂N₀.₅₂", "formula": "Zr24N20O50Si16", "method": "Quenched from the melt with the learned potential PET-MAD, which also gave the vibrations, and relaxed with its cell in r²SCAN (our DFT code). The gap with vibrations is from one snapshot, so its difference from the gap at rest is noisy. A gap is at Γ. It passes over one filled level for every 20 anions, and up to as many empty ones that are spread over fewer than ten atoms. The optical permittivity is from r²SCAN in VASP.", "check_against_measurements": {"summary": "Barriers for holes were compared with 18 photoemission values from three groups, mostly of simple oxides on GaN. A change of insulator within one group's values was 0.63 eV off, against 1.03 eV for predicting no change, but among the metal oxides alone it was hardly better than predicting no change. Barriers for electrons failed the same check (1.6 eV off, no better than no change), and oxynitrides, the interface's own dipole and the other properties are unchecked.", "properties": {"barrier for holes": {"bar": "missed, with an error in a change of 0.63 eV, where 0.5 was allowed and predicting no change gives 1.03", "least_change_taken_as_resolved": "0.65 eV"}}, "failed": {"barrier for electrons": "an error in a change of 1.63 eV, against a bar of 0.50 and 1.60 for predicting no change"}}, "known_limit": "Against 12 measured cases on GaN and SiC, ten of this method's conduction edges were within about 0.8 eV, as often high as low. MgO's was about 3 eV too low, and that of an oxide of Al and Ti 1.5 eV too high. So a change in the barrier for electrons between insulators was no better than predicting none.", "caveats": ["By our own rule, a cell is partly crystallised if its cations' strongest Bragg peak is over half a perfect crystal's. Glassy ones have 0.15 to 0.4 of it, and some lie between.", "The hybrid's gaps of these glasses can miss those of real films by about 2 eV either way. Silica's is 9.9 eV against a measured 8.9 (Afanas'ev and Stesmans, 2000), and MgO's barriers on GaN are 2.3 eV for holes and 0.1 for electrons, against a measured 1.2 and 2.8 (Supardan and colleagues, 2019)."], "quench_ps": 13.8, "partly_crystallised": false, "density_g_cm3": 4.053, "optical_permittivity_zz": 3.969, "gap_ev": {"r2scan": 3.567, "hse06": 4.471, "dielectric_dependent_pbe0": 5.245, "dielectric_dependent_pbe0_with_vibrations": 5.221}, "cations": {"Si": {"anions_around": 4.062, "median_bond_angstrom": 1.667}, "Zr": {"anions_around": 6.0, "median_bond_angstrom": 2.155}}, "largest_force_left_ev_angstrom": 0.054, "structure_from_learned_potential": {"lattice_angstrom": [[11.482, 0.0, 0.0], [0.0, 11.482, 0.0], [0.0, 0.0, 11.482]], "sites_fractional": [["Zr", 0.5369, 0.3502, 0.2801], ["O", 0.7346, 0.6697, 0.4778], ["O", 0.7458, 0.5466, 0.6986], ["Zr", 0.6888, 0.0509, 0.241], ["Si", 0.1668, 0.9962, 0.633], ["Zr", 0.2846, 0.6243, 0.8283], ["O", 0.2607, 0.4636, 0.9253], ["Zr", 0.9584, 0.898, 0.3619], ["Si", 0.3359, 0.6288, 0.2028], ["O", 0.8784, 0.6444, 0.1719], ["Si", 0.9977, 0.4124, 0.4185], ["O", 0.37, 0.3462, 0.2173], ["O", 0.7771, 0.1306, 0.4351], ["Si", 0.7618, 0.8437, 0.8924], ["Si", 0.4069, 0.8841, 0.2505], ["Si", 0.6653, 0.0751, 0.5074], ["O", 0.4189, 0.5835, 0.3111], ["O", 0.6662, 0.4869, 0.2707], ["Zr", 0.3392, 0.7718, 0.5522], ["O", 0.9746, 0.558, 0.8331], ["O", 0.5518, 0.3972, 0.1013], ["O", 0.8228, 0.8764, 0.488], ["N", 0.6482, 0.726, 0.2412], ["Zr", 0.6454, 0.5643, 0.8362], ["O", 0.0643, 0.9013, 0.5942], ["O", 0.0921, 0.2449, 0.8377], ["Si", 0.2074, 0.4795, 0.5734], ["N", 0.3377, 0.0129, 0.2788], ["O", 0.3081, 0.7559, 0.9427], ["N", 0.1624, 0.1718, 0.2084], ["O", 0.4931, 0.9609, 0.9003], ["O", 0.88, 0.1573, 0.7466], ["N", 0.8519, 0.9509, 0.2289], ["O", 0.95, 0.4683, 0.2847], ["Zr", 0.0919, 0.4145, 0.8695], ["Zr", 0.1857, 0.8152, 0.0808], ["O", 0.9958, 0.3859, 0.7036], ["O", 0.3747, 0.1574, 0.0867], ["N", 0.9779, 0.2715, 0.4845], ["O", 0.6554, 0.7698, 0.827], ["Si", 0.7562, 0.082, 0.7627], ["O", 0.6416, 0.392, 0.844], ["O", 0.1983, 0.5137, 0.7107], ["N", 0.5373, 0.935, 0.1738], ["Zr", 0.386, 0.3731, 0.053], ["Zr", 0.903, 0.5274, 0.6521], ["O", 0.0844, 0.494, 0.5052], ["O", 0.6727, 0.1124, 0.0811], ["Zr", 0.9025, 0.8075, 0.1016], ["N", 0.0619, 0.8474, 0.2145], ["Si", 0.5668, 0.2789, 0.8218], ["N", 0.1133, 0.7404, 0.7854], ["O", 0.5041, 0.6618, 0.5081], ["Si", 0.907, 0.1766, 0.391], ["N", 0.8101, 0.9753, 0.8449], ["O", 0.4817, 0.296, 0.7123], ["Zr", 0.4228, 0.2886, 0.552], ["N", 0.6113, 0.9726, 0.4172], ["O", 0.0084, 0.9265, 0.0021], ["N", 0.4944, 0.413, 0.4519], ["O", 0.3341, 0.1807, 0.4391], ["N", 0.0408, 0.4199, 0.0442], ["N", 0.0595, 0.6912, 0.0171], ["Si", 0.0079, 0.6917, 0.8767], ["N", 0.3027, 0.9515, 0.5833], ["N", 0.9762, 0.155, 0.0438], ["O", 0.4722, 0.5974, 0.849], ["O", 0.1066, 0.3517, 0.3302], ["O", 0.379, 0.7454, 0.7218], ["Zr", 0.6072, 0.7889, 0.4068], ["Zr", 0.8078, 0.5795, 0.326], ["Zr", 0.4745, 0.7931, 0.8771], ["Zr", 0.1585, 0.1976, 0.3979], ["N", 0.7341, 0.853, 0.0381], ["O", 0.2467, 0.3436, 0.5651], ["Si", 0.2794, 0.0905, 0.1671], ["Zr", 0.0374, 0.0316, 0.1606], ["O", 0.4025, 0.5575, 0.0971], ["Si", 0.0719, 0.7647, 0.6453], ["O", 0.5936, 0.1946, 0.2902], ["Si", 0.6199, 0.8197, 0.1234], ["O", 0.2018, 0.5884, 0.2079], ["O", 0.702, 0.5728, 0.9978], ["O", 0.3157, 0.557, 0.5179], ["Si", 0.8547, 0.7423, 0.5094], ["Zr", 0.0273, 0.2196, 0.6707], ["O", 0.929, 0.7124, 0.3887], ["Zr", 0.5233, 0.089, 0.01], ["O", 0.5347, 0.738, 0.0405], ["N", 0.4275, 0.8375, 0.3945], ["O", 0.1411, 0.1219, 0.5682], ["O", 0.6493, 0.1603, 0.8213], ["O", 0.1756, 0.7203, 0.5576], ["O", 0.2133, 0.993, 0.0805], ["O", 0.8738, 0.4799, 0.4758], ["Zr", 0.5914, 0.5748, 0.1236], ["O", 0.4804, 0.2527, 0.9323], ["O", 0.7099, 0.0435, 0.6362], ["O", 0.8795, 0.7575, 0.8957], ["Zr", 0.9825, 0.062, 0.8929], ["Zr", 0.418, 0.0212, 0.4484], ["Si", 0.4416, 0.549, 0.4485], ["N", 0.3322, 0.7751, 0.1845], ["N", 0.0145, 0.0734, 0.3642], ["O", 0.8766, 0.2359, 0.2653], ["Zr", 0.0167, 0.2884, 0.1617], ["O", 0.1122, 0.0355, 0.7618], ["N", 0.9374, 0.7039, 0.6236], ["O", 0.5425, 0.1499, 0.5288], ["Zr", 0.0414, 0.5631, 0.1462]]}, "structure_after_r2scan": {"lattice_angstrom": [[11.133, 0.182, 0.06], [0.182, 11.952, -0.128], [0.06, -0.128, 11.457]], "sites_fractional": [["Zr", 0.5418, 0.3529, 0.2643], ["O", 0.733, 0.6686, 0.4712], ["O", 0.7435, 0.5506, 0.686], ["Zr", 0.6702, 0.0437, 0.2425], ["Si", 0.1619, 0.9963, 0.6409], ["Zr", 0.282, 0.633, 0.8246], ["O", 0.2614, 0.4853, 0.9199], ["Zr", 0.9524, 0.901, 0.3683], ["Si", 0.3358, 0.6341, 0.2089], ["O", 0.8854, 0.6384, 0.1671], ["Si", 0.9988, 0.407, 0.4114], ["O", 0.3707, 0.3479, 0.1925], ["O", 0.7737, 0.1394, 0.4385], ["Si", 0.7577, 0.8475, 0.8965], ["Si", 0.4048, 0.8777, 0.2677], ["Si", 0.6659, 0.0801, 0.5117], ["O", 0.4168, 0.5841, 0.3137], ["O", 0.675, 0.4819, 0.2608], ["Zr", 0.3445, 0.7749, 0.5595], ["O", 0.9751, 0.5662, 0.8317], ["O", 0.5604, 0.4078, 0.0871], ["O", 0.8044, 0.8655, 0.4847], ["N", 0.6664, 0.7096, 0.24], ["Zr", 0.6491, 0.5618, 0.831], ["O", 0.0573, 0.9032, 0.6048], ["O", 0.1288, 0.2657, 0.8069], ["Si", 0.2084, 0.4737, 0.5738], ["N", 0.3357, 0.006, 0.2883], ["O", 0.3052, 0.752, 0.9498], ["N", 0.1614, 0.1619, 0.213], ["O", 0.4831, 0.9565, 0.9016], ["O", 0.8799, 0.1549, 0.7626], ["N", 0.8405, 0.9568, 0.2382], ["O", 0.955, 0.4603, 0.2748], ["Zr", 0.0957, 0.4221, 0.858], ["Zr", 0.1844, 0.8145, 0.0894], ["O", 0.9731, 0.3866, 0.7101], ["O", 0.3805, 0.1247, 0.0865], ["N", 0.9771, 0.2721, 0.4799], ["O", 0.6545, 0.7722, 0.8301], ["Si", 0.7535, 0.0841, 0.7676], ["O", 0.6475, 0.3939, 0.8399], ["O", 0.1904, 0.514, 0.7093], ["N", 0.5501, 0.9042, 0.2148], ["Zr", 0.3872, 0.4025, 0.0383], ["Zr", 0.9076, 0.5308, 0.642], ["O", 0.0817, 0.4876, 0.505], ["O", 0.6478, 0.0929, 0.0777], ["Zr", 0.9033, 0.8021, 0.1082], ["N", 0.0521, 0.8511, 0.2199], ["Si", 0.5622, 0.2932, 0.8151], ["N", 0.1142, 0.741, 0.7835], ["O", 0.5026, 0.6602, 0.5055], ["Si", 0.9081, 0.1728, 0.3932], ["N", 0.7947, 0.9777, 0.8513], ["O", 0.4827, 0.3159, 0.7025], ["Zr", 0.4276, 0.2942, 0.5408], ["N", 0.6079, 0.982, 0.4242], ["O", 0.9962, 0.9246, 0.0129], ["N", 0.4975, 0.4136, 0.4385], ["O", 0.3351, 0.1785, 0.4407], ["N", 0.0575, 0.4117, 0.0374], ["N", 0.0606, 0.6929, 0.0177], ["Si", 0.0082, 0.6941, 0.8763], ["N", 0.3022, 0.9501, 0.5932], ["N", 0.9874, 0.1526, 0.0354], ["O", 0.4738, 0.5983, 0.8506], ["O", 0.1147, 0.3432, 0.3301], ["O", 0.384, 0.7492, 0.7291], ["Zr", 0.6167, 0.8009, 0.3989], ["Zr", 0.808, 0.5801, 0.3199], ["Zr", 0.4743, 0.7941, 0.8855], ["Zr", 0.1566, 0.1907, 0.4006], ["N", 0.7338, 0.8509, 0.0435], ["O", 0.2469, 0.3421, 0.5649], ["Si", 0.2794, 0.075, 0.171], ["Zr", 0.0188, 0.0373, 0.1687], ["O", 0.4063, 0.5687, 0.0987], ["Si", 0.0702, 0.7685, 0.6448], ["O", 0.5956, 0.2021, 0.2865], ["Si", 0.6266, 0.8063, 0.1326], ["O", 0.1991, 0.5943, 0.2095], ["O", 0.7131, 0.5737, 0.9896], ["O", 0.3169, 0.5484, 0.5234], ["Si", 0.8535, 0.7378, 0.5041], ["Zr", 0.0228, 0.2265, 0.6766], ["O", 0.9327, 0.7147, 0.3834], ["Zr", 0.5153, 0.1028, 0.9761], ["O", 0.5372, 0.7361, 0.0469], ["N", 0.4305, 0.842, 0.4107], ["O", 0.1334, 0.1172, 0.5763], ["O", 0.6372, 0.1673, 0.8188], ["O", 0.1784, 0.7277, 0.5539], ["O", 0.2062, 0.9829, 0.0893], ["O", 0.8717, 0.4796, 0.4673], ["Zr", 0.6012, 0.5742, 0.1189], ["O", 0.4661, 0.2714, 0.9228], ["O", 0.719, 0.0482, 0.637], ["O", 0.8815, 0.7668, 0.8915], ["Zr", 0.9782, 0.0462, 0.8975], ["Zr", 0.4139, 0.0221, 0.4616], ["Si", 0.4449, 0.5484, 0.4487], ["N", 0.3299, 0.7749, 0.1985], ["N", 0.0144, 0.0646, 0.377], ["O", 0.897, 0.2136, 0.2571], ["Zr", 0.0317, 0.2854, 0.1544], ["O", 0.1147, 0.0339, 0.7741], ["N", 0.9373, 0.7045, 0.6193], ["O", 0.5404, 0.1524, 0.5396], ["Zr", 0.0457, 0.5563, 0.1349]]}, "run_times": ["r²SCAN and HSE06 on the channel's crystal in our DFT code (4 atoms): 11 s on 16 vCPUs (Intel Xeon).", "melt, quench and vibrations of the glass with PET-MAD, 6 runs (110 atoms): 3,071 to 3,466 s each on 4 vCPUs (AMD EPYC).", "r²SCAN relaxation of the glass in our DFT code, 6 runs (110 atoms): 198 to 617 s each on 16 vCPUs (AMD EPYC, Intel Xeon).", "levels of the glass in our DFT code, once with HSE06 and twice with dielectric-dependent PBE0, 6 runs (110 atoms): 205 to 353 s each on 16 vCPUs (AMD EPYC, Intel Xeon).", "melt and quench of the insulator on the channel with PET-MAD, 10 runs (291 atoms): 1,126 to 1,804 s each on 16 vCPUs (AMD EPYC, Intel Xeon).", "r²SCAN relaxation of the stack in our DFT code, 10 runs (381 atoms): 379 to 1,571 s each on 16 vCPUs (Intel Xeon)."]}